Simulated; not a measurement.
{"material": "amorphous Al₆₇Hf₂₇La₆ oxide", "family": "amorphous high-κ oxides", "design": {"base": "Al", "second": "Hf", "second_percent": 27, "third": "La", "third_percent": 6, "fourth": null, "fourth_percent": 0, "nitrogen": 0}, "nominal_atomic_percent": {"Al": 25.43, "Hf": 10.25, "La": 2.28, "O": 62.05}, "method": "One cell of this glass, which learned potentials quenched from the melt and DFT then relaxed. One cell's values scatter about the glass's. Springs kept the hot anions from pairing. So fast a quench leaves more disorder than a real glass has, and the composition may really crystallise or unmix. VASP then calculated the cells in r²SCAN+rVV10 at one k-point, without spin. A cell counts as relaxed if no force is over 0.15 eV/Å. A learned potential proposes how the ions follow a strain or a field, and directions in which it slides are pinned. That can leave one cell's modulus a fifth too high. The moduli are Voigt's averages, an upper bound. Neighbours are counted within 1.32 times the cation's usual distance to its three nearest anions, and their means are over the cations. The mean bond length averages each kind of bond's median. The formation energy is from the elements' crystals and molecules, whose runs had their own cutoff and k-meshes, with no correction. The electrons' responses are plain r²SCAN's. The spectrum is of independent electrons on a finer mesh, with the empty bands raised by HSE06's shift. Tauc's line is fitted where α is 30,000 to 200,000 per cm, and no gap is given where it ends well below the cells' lowest transitions. The index is at 633 nm, from ε∞ in a finite field, with that spectrum's dispersion.", "check_against_measurements": {"summary": "Against measurements on dense films and bulk glasses of oxides and oxynitrides, this method's mean error, and its root-mean-square error in a change, were: density 1% low and 5% (45 cases); Young's modulus 18% low and 21% (29 cases); index 1% high and 3% (34 cases); dielectric constant κ 3% low and 37% (76 cases); Tauc gap 13% low and 23% (31 cases, and 1 with no value). Over amorphous materials of all sorts, they were 1% high and 2% for 50 bond lengths, and 1% high and 13% for 53 coordination numbers. No formation energy or thermal conductivity was compared.", "properties": {"density": {"bar": "met", "least_change_taken_as_resolved": "12%"}, "Young's modulus": {"bar": "missed, with an error in a change of 21% (23% among films), against a bar of 11% and 64% for predicting no change", "least_change_taken_as_resolved": "26%"}, "refractive index": {"bar": "missed, with an error in a change of 4.1% among films, against a bar of 3.5% and 19% for predicting no change", "least_change_taken_as_resolved": "7%"}, "dielectric constant κ": {"bar": "missed, with an error in a change of 37% (45% among films), against a bar of 15% and 90% for predicting no change", "least_change_taken_as_resolved": "57%"}, "Tauc gap": {"bar": "missed, with an error in a change of 23%, against a bar of 9% and 39% for predicting no change", "least_change_taken_as_resolved": "26%"}, "mean bond length": {"bar": "missed, with an error in a change of 2.7% among films, against a bar of 2% and 22% for predicting no change", "least_change_taken_as_resolved": "4%"}, "mean coordination number": {"bar": "missed, with an error in a change of 13% (15% among films), against a bar of 10% and 69% for predicting no change", "least_change_taken_as_resolved": "17%"}}}, "atoms_in_the_cell": {"Al": 26, "Hf": 10, "La": 2, "O": 62}, "density_g_per_cm3": 5.488, "youngs_modulus_gpa": 143.943, "mean_coordination": 5.342, "mean_bond_length_angstrom": 1.963, "formation_energy_ev_per_atom": -3.39, "static_dielectric_constant": 12.674, "refractive_index": 1.843, "tauc_gap_ev": 5.964, "bulk_modulus_gpa": 120.357, "shear_modulus_gpa": 55.334, "electronic_dielectric_constant": 3.326, "hse06_gap_between_levels_at_gamma_ev": 5.514, "failures": [], "structure_from_the_learned_potential": {"cubic_cell_side_angstrom": 10.446, "positions_angstrom": {"Al": [[4.205, 2.825, 7.166], [4.315, 10.437, 7.3], [2.864, 1.706, 9.76], [6.716, 4.321, 5.596], [4.233, 8.229, 9.162], [1.689, 9.586, 3.469], [3.237, 5.412, 8.613], [0.326, 6.59, 9.14], [4.129, 8.055, 4.944], [6.03, 5.927, 7.871], [2.942, 9.558, 1.072], [0.025, 2.753, 0.162], [1.358, 3.197, 5.498], [6.164, 9.3, 0.457], [9.058, 0.615, 1.359], [9.469, 10.367, 6.874], [3.805, 0.803, 4.073], [8.477, 5.336, 9.861], [2.138, 5.444, 1.101], [7.57, 3.858, 3.003], [9.888, 4.745, 2.056], [1.062, 6.112, 4.367], [4.457, 7.003, 1.763], [8.691, 6.745, 6.11], [9.243, 4.044, 7.24], [9.374, 2.091, 4.386]], "Hf": [[1.733, 2.442, 2.68], [6.455, 1.223, 5.309], [7.009, 6.791, 2.932], [7.462, 1.431, 8.982], [5.505, 1.494, 1.477], [0.362, 10.357, 9.44], [10.187, 7.768, 1.355], [6.914, 8.976, 7.163], [5.23, 4.18, 0.029], [8.728, 9.291, 4.256]], "La": [[1.428, 8.287, 6.741], [4.007, 4.873, 4.327]], "O": [[5.502, 5.472, 6.269], [2.604, 0.467, 2.608], [7.381, 7.065, 7.489], [4.976, 8.671, 6.409], [10.44, 6.53, 5.711], [3.758, 2.423, 0.737], [9.249, 1.45, 10.089], [6.517, 3.156, 1.792], [8.787, 0.637, 3.127], [1.558, 4.406, 4.201], [10.213, 3.196, 6.117], [3.26, 9.254, 8.137], [8.196, 2.868, 7.99], [8.572, 8.252, 2.518], [6.774, 5.122, 9.367], [1.016, 6.463, 0.305], [2.648, 6.915, 5.065], [1.781, 6.208, 8.124], [7.846, 7.314, 4.666], [0.245, 1.598, 1.549], [6.157, 0.53, 7.426], [5.972, 2.278, 9.958], [1.254, 2.331, 9.456], [4.43, 4.087, 8.42], [1.614, 8.683, 1.978], [7.205, 0.285, 0.775], [5.411, 5.531, 1.476], [7.564, 2.775, 4.549], [3.493, 2.57, 3.658], [8.424, 10.17, 8.284], [0.414, 8.387, 8.908], [3.758, 1.46, 8.255], [9.378, 3.434, 3.126], [5.899, 8.937, 9.183], [0.32, 9.252, 4.446], [6.462, 4.928, 3.935], [3.033, 6.078, 2.418], [9.085, 6.904, 10.34], [3.152, 9.486, 4.487], [9.846, 9.635, 0.659], [8.204, 4.998, 6.201], [9.363, 4.114, 0.367], [9.05, 8.696, 6.362], [0.179, 6.252, 2.804], [0.838, 1.834, 4.357], [8.187, 5.393, 2.14], [2.836, 3.494, 6.328], [4.65, 10.172, 0.932], [9.644, 5.307, 8.445], [5.713, 2.958, 6.202], [4.535, 6.642, 8.531], [6.116, 7.922, 1.466], [8.802, 0.856, 5.603], [0.616, 0.136, 7.439], [2.193, 0.089, 10.266], [3.642, 7.976, 0.397], [6.93, 9.699, 5.195], [3.284, 4.991, 10.332], [5.507, 0.89, 3.467], [4.277, 0.945, 5.783], [1.132, 4.016, 1.475], [4.985, 7.293, 3.606]]}}, "structure_relaxed_by_dft": {"cubic_cell_side_angstrom": 10.436, "positions_angstrom": {"Al": [[4.188, 2.795, 7.163], [4.33, 10.403, 7.313], [2.825, 1.672, 9.74], [6.703, 4.31, 5.581], [4.244, 8.211, 9.173], [1.694, 9.559, 3.472], [3.251, 5.399, 8.628], [0.331, 6.585, 9.125], [4.138, 8.046, 4.972], [6.043, 5.923, 7.859], [2.927, 9.55, 1.057], [0.022, 2.759, 0.164], [1.355, 3.16, 5.442], [6.168, 9.33, 0.46], [9.039, 0.625, 1.36], [9.46, 10.394, 6.857], [3.813, 0.777, 4.101], [8.491, 5.325, 9.822], [2.14, 5.445, 1.112], [7.542, 3.862, 2.984], [9.885, 4.739, 2.061], [1.059, 6.109, 4.377], [4.457, 7.017, 1.786], [8.679, 6.732, 6.104], [9.242, 4.015, 7.206], [9.388, 2.103, 4.374]], "Hf": [[1.818, 2.406, 2.573], [6.465, 1.223, 5.307], [6.999, 6.794, 2.916], [7.419, 1.442, 9.0], [5.417, 1.508, 1.507], [0.306, 10.366, 9.418], [10.171, 7.764, 1.345], [6.945, 8.972, 7.172], [5.264, 4.213, 0.039], [8.717, 9.282, 4.252]], "La": [[1.425, 8.303, 6.748], [3.993, 4.855, 4.368]], "O": [[5.492, 5.474, 6.265], [2.66, 0.409, 2.595], [7.392, 7.052, 7.484], [4.992, 8.669, 6.428], [10.422, 6.528, 5.716], [3.617, 2.373, 0.797], [9.206, 1.482, 10.104], [6.432, 3.195, 1.784], [8.779, 0.636, 3.122], [1.557, 4.412, 4.194], [10.173, 3.168, 6.027], [3.268, 9.221, 8.139], [8.188, 2.846, 7.97], [8.569, 8.232, 2.51], [6.791, 5.099, 9.334], [1.017, 6.454, 0.305], [2.641, 6.917, 5.068], [1.809, 6.216, 8.135], [7.842, 7.308, 4.665], [0.272, 1.572, 1.523], [6.167, 0.534, 7.438], [5.909, 2.286, 9.974], [1.222, 2.314, 9.421], [4.419, 4.059, 8.418], [1.594, 8.673, 1.967], [7.184, 0.33, 0.781], [5.481, 5.606, 1.449], [7.542, 2.79, 4.541], [3.529, 2.538, 3.649], [8.449, 10.196, 8.295], [0.401, 8.383, 8.891], [3.76, 1.436, 8.265], [9.34, 3.412, 3.094], [5.911, 8.93, 9.182], [0.318, 9.246, 4.445], [6.448, 4.936, 3.927], [3.064, 6.041, 2.429], [9.084, 6.897, 10.297], [3.141, 9.47, 4.525], [9.802, 9.625, 0.646], [8.187, 4.986, 6.199], [9.358, 4.121, 0.362], [9.03, 8.715, 6.363], [0.193, 6.244, 2.804], [0.87, 1.826, 4.273], [8.192, 5.394, 2.145], [2.818, 3.448, 6.309], [4.629, 10.194, 0.847], [9.664, 5.274, 8.413], [5.69, 2.958, 6.187], [4.568, 6.617, 8.569], [6.091, 8.005, 1.53], [8.776, 0.868, 5.582], [0.621, 0.157, 7.418], [2.149, 0.063, 10.241], [3.642, 7.965, 0.419], [6.927, 9.689, 5.202], [3.308, 4.979, 10.353], [5.511, 0.859, 3.474], [4.287, 0.934, 5.802], [1.134, 4.005, 1.462], [4.973, 7.298, 3.624]]}}, "run_times": ["melt and quench on the learned potential PET-MAD-S 1.6 (with VASP's single points, to correct its pressure), 6 runs (100 to 103 atoms): 7,038 to 11,691 s each on 4 vCPUs (AMD EPYC).", "r²SCAN+rVV10 relaxation in VASP, 6 runs (100 to 103 atoms): 457 to 1,314 s each on 16 vCPUs (AMD EPYC, Intel Xeon).", "r²SCAN response to a field in VASP, 4 runs (100 to 103 atoms): 744 to 1,976 s each on 16 vCPUs (AMD EPYC, Intel Xeon).", "r²SCAN+rVV10 force constants in VASP, 4 runs (100 to 103 atoms): 544 to 917 s each on 16 vCPUs (AMD EPYC, Intel Xeon).", "r²SCAN+rVV10 elastic constants in VASP, 6 runs (100 to 103 atoms): 650 to 1,705 s each on 16 vCPUs (AMD EPYC, Intel Xeon).", "HSE06 levels in VASP, 4 runs (100 to 103 atoms): 253 to 308 s each on 16 vCPUs (AMD EPYC).", "r²SCAN optical spectrum in VASP, 4 runs (100 to 103 atoms): 536 to 695 s each on 16 vCPUs (AMD EPYC, Intel Xeon)."]}